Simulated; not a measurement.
{"formula": "Mg3ZnSe4", "space_group": "P-43m", "property": "point defect", "of": {"defect": "Fe on Mg's site"}, "method": {"name": "HSE06 supercell at one k-point, with the atoms held where r²SCAN+rVV10 left them after a search in PBEsol, and corrected for its size", "program": "VASP 6.6.1, with our DFT code for the band gap and the permittivities, and pydefect 0.10.1 for the correction", "known_error": "Twelve levels of V to Ni in five semiconductors, none an oxide or halide, lay 0.2 eV too near the valence band on average and up to 0.75."}, "notes": ["Charges from +4 to −2 were calculated, in a supercell of 48 atoms whose images lie 10.1 Å apart. There, at one mean-value k-point, away from Γ, VASP relaxed 33 defect structures with PBEsol, and then, with r²SCAN+rVV10, the best at each charge that the defect held. A relaxation stops, often at its first step in the second functional, once it is predicted to gain under 4 meV more in the first or 8 meV in the second, and that gain is counted. One that runs out of steps may have up to 50 meV left. The size correction (after Kumagai and Oba) uses a static permittivity of 7.3.", "Where Fe has a partly filled d or f shell, its levels are less sure, since its structures and spins come from semilocal functionals, and a hybrid too can misplace such a shell.", "An electron that might trap itself beside it wasn't sought. Only the nearest neighbours are listed, so longer bonds may be left out.", "The remaining notes are on the crystal's structure and ground state.", "The gap in r²SCAN+rVV10 is typically 20 to 30% too narrow, by our tests."], "caution": "Some of these results are doubtful; see the notes after them.", "values": {"host_band_gap_eV": 3.25, "stable_charges": [1, 0], "transition_levels": [{"charges": "+1/0", "above_valence_band_eV": 0.77, "below_conduction_band_eV": 2.48}]}, "structure": {"cell": {"a": 5.857}, "sites": [["Mg", "3c", 0, 0.5, 0.5], ["Zn", "1a", 0, 0, 0], ["Se", "4e", 0.2434, 0.2434, 0.2434]], "relaxed_in": "r²SCAN+rVV10", "starting_structure": "a calculated one from the Alexandria database"}, "ground_state": {"method": "r²SCAN+rVV10", "program": "our DFT code", "energy_above_hull_meV_per_atom": 31, "magnetic_order": "none"}, "notes_on_the_results": {"notes": ["VASP then ran HSE06 on three of the defect's structures and on the perfect cell, with the atoms held. Those are the states that were stable in r²SCAN or might become so, with any other spin that lay lowest in PBEsol but that neither of the two could hold, and the hybrid hasn't tested any other charge. The valence-band top is the perfect cell's highest level, moved by r²SCAN's step from its k-point to the true top, and the gap of 3.2 eV is HSE06's by our DFT code.", "As the Fermi level rises through the gap, the defect's charge goes from +1 to 0. (+1/0) lies 0.77 eV above the valence-band top and 2.48 eV below the conduction-band bottom. No negative state was found to be stable in the gap (though the crossing (0/−1) lies only 0.24 eV inside the conduction band).", "Counting from the valence-band top, the study from r²SCAN+rVV10's energies, in the same gap, has (+1/0) at 1.24 eV; (0/−1) at 3.20 eV.", "At a charge of 0, with four unpaired electrons and 97% of the atoms' spin on one Fe, it has 4 Se at 2.48 Å, where Mg had 4 Se at 2.56 Å. At a charge of +1, with five unpaired electrons and 87% of the atoms' spin on one Fe, it has 4 Se at 2.43 Å, where Mg had 4 Se at 2.56 Å.", "HSE06 often makes so wide a gap too narrow, by a few tenths of an eV or, in the widest, by over 2 eV, so levels may lie further from one edge or both than is given, and one just inside the true gap may be missed."]}, "run_times": {"this_property": ["Our DFT code, r²SCAN single point, 2 runs (8 atoms): 7 s (54 k-points) and 27 s (256 k-points) on 4 vCPUs.", "Our DFT code, r²SCAN single point with band energies, 3 runs (8 atoms): from 4 s (54 k-points, bands at 2 k-points) to 9 s (54 k-points, bands at 19 k-points) on 4 vCPUs, summing to 21 s.", "Our DFT code, HSE06 single point (8 atoms, 54 k-points): 9 s on 16 vCPUs (AMD EPYC).", "Our DFT code, r²SCAN DFPT Γ-point phonons, permittivity and Born charges with their ground state (8 atoms, 5×5×5 k-mesh, further k-points of its own for the field's response): 71 s on 4 vCPUs (Intel Xeon 6975P-C).", "pydefect, finite-size charge corrections, 38 runs: 1 to 3 s each on 4 vCPUs (AMD EPYC), summing to 84 s.", "Its runs, timed or not, include those on the perfect crystal, and the semilocal search for the defect's structures."]}}